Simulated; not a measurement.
{"property": "capture of carriers at a defect's level", "host": "Hf₀.₅Zr₀.₅O₂ in hafnia's polar orthorhombic form, with Hf and Zr in alternate (001) planes", "formula": "HfZrO4", "space_group": "Pc", "defect": "a vacancy of O next to an interstitial H", "symbol": "v_O–H_i", "level": "(0/-1)", "lies_on": "site 3 of O's 4 kinds (2 Hf and 2 Zr at a mean 2.19 Å in the crystal)", "series": ["Capture at the levels of v_O–H_i in Hf₀.₅Zr₀.₅O₂ in hafnia's polar orthorhombic form, with Hf and Zr in alternate (001) planes", "Capture at the (0/-1) level of v_O in Hf₀.₅Zr₀.₅O₂ in hafnia's polar orthorhombic form, with Hf and Zr in alternate (001) planes, alone and with a neighbouring defect", "Capture at the (0/-1) level of H_i in Hf₀.₅Zr₀.₅O₂ in hafnia's polar orthorhombic form, with Hf and Zr in alternate (001) planes, alone and with a neighbouring defect"], "method": "Every value is calculated by DFT, and not measured, in our plane-wave PAW DFT code. Each is under its method's name: the screened hybrid HSE06; DD-r²SCAN, which is r²SCAN with a share of 1/ε∞ = 0.205 of unscreened exact exchange; the middle-range hybrid HISS; or plain r²SCAN, whose gap is too narrow. The cell has 144 sites, on r²SCAN's lattice, with one mean-value k-point and smooth cutoffs centred on 510 eV (HSE06 and HISS) and 540 eV (DD-r²SCAN and r²SCAN). Each charge's start came from a search of many sites, shapes and spins in r²SCAN and HSE06, on an earlier build. HSE06 relaxed those starts. To find two states that a downhill path joins, one charge's structure is then given the other charge and relaxed. Each method relaxed both states at those spins, and followed each along the line through the minima, with closed shells kept unpolarised. Lower electronic states were searched for at both minima's structures, and not at the other points. The points take a looser SCF tolerance than the default, which moved a test's energy by under 0.2 meV. Where the carrier leaves its orbital on the defect, the difference of the two curves is extended as a straight line. Levels have Kumagai and Oba's correction (Phys. Rev. B 89, 195205), and count from that method's own band edges. The ions beyond the cell are added, as a second vibration that a point charge displaces, to the relaxation energies, Huang–Rhys factors, light, barriers and cross-sections. Cross-sections follow Alkauskas, Yan and Van de Walle (Phys. Rev. B 90, 075202), on each method's anharmonic curves. All take HSE06's electron–phonon coupling with the bands within 26 meV of the edge, uncorrected for the cell's charge, and a point charge's Sommerfeld factor at HSE06's harmonic mean mass. That analysis is by our own code. There is no spin–orbit coupling, dispersion term, vibrational entropy or narrowing of the gap by vibrations.", "lab_check": {"result": "This kind missed most of the marks that were set before it was compared with measurements. Only its levels passed. The figures are HSE06's, mostly for Si, Ge and GaN, and no gate oxide or silicon nitride was checked.", "levels": "Passed in HSE06 and DD-r²SCAN, and missed in the other two. 55 of 57 were found, and missed by 0.13 eV on average (10% of the gap), and by up to 0.67. DD-r²SCAN's missed by 0.13, HISS's by 0.18 and r²SCAN's by 0.28. Differences within a host missed by 0.14 eV, which is 90% of their mean size, though those over 0.2 eV had the right sign in 93% of pairs. The only three in oxides (Ga₂O₃ and ZnO) were all about 0.4 eV too shallow (34 to 71% of their depth). HSE06's gaps of GaN and AlN are 8% too narrow, and the other hybrids' 5 to 16% too wide. Oxides' gaps may be further off.", "relaxation_energies": "Missed. 20 were too large by 0.17 eV on average (53% of the measured mean), as an offset and not a factor, and the other hybrids' were larger still. In GaN about 0.07 eV of that comes from how the measured ones are defined. Changes within a host were good to 28%, and those over 0.1 eV had the right sign in 96% of pairs. Ten phonon energies were 37% too low, largely as they leave out the ions beyond the cell.", "light": "Missed. All 16 energies were too low, by 0.45 eV on average (17%; DD-r²SCAN's missed by 12% and HISS's by 11%) and by up to 1.3 in ZnO, though changes over 0.2 eV within a host all had the right sign. Ten widths in GaN were within 11% on average, but their order was unreliable.", "cross_sections": "Missed badly. 30 of 44 got a value. The 16 that release under three times their relaxation energy were off by a median factor of 10, and by up to 10⁵. The other 14 were off by a median factor of about 6,000, and by up to 10¹⁰ or more, nearly all too low, as were all 7 at attractive centres.", "barriers": "Missed. The cross-sections' own had a value for only 11, which missed by 0.02 eV on average, or as much as their size. Of the 16 classical barriers on the curves, 8 were under 0.1 eV, and the rest were 0.12 to 2.3 eV. So a high barrier or a small cross-section here doesn't show that the real capture is slow."}, "known_error": "A random sample, of 69 levels of 25 defects, was repeated in HSE06 in a cell about twice as large, at one k-point. In gaps over 2 eV the levels moved by 0.3% of the gap on average, the relaxation energies by 1.5% of their mean and the barriers by 5% of theirs. In narrower gaps those were 1.3%, 7% and 27%, the last mostly in a few cases. Cross-sections typically moved under twofold, but at worst by over 10⁵ (in Ge). By the later, fuller set of those repeats, about one in nine distances between the minima, and one in seven Huang–Rhys factors, moved by 10% or more. Searching 26 crossings in all coordinates changed their barriers by about 20% of their mean, and lowered 5 by over 0.1 eV. In a small cell, VASP's HSE06 repeated 172 sums of the two relaxation energies to 0.3% of their mean in the wider gaps, and to 0.5% in the narrower. In one more it ended in another electronic state, and was 55% higher. A barrier that rests on an extended curve is rough. Searching 61 defects again, with three times the random moves, found a lower state at 7 of their 183 stable charges (4%).", "definitions": "Q is the mass-weighted distance along the straight line from the higher charge's minimum (x = 0) to the lower's (x = 1). A charge's relaxation energy is its energy at the other's structure above its own minimum. Its phonon energy is from the cell's curvature along Q about that minimum, and its Huang–Rhys factor counts the phonons in its relaxation. A barrier on the curves is the least classical energy at which the two states meet, with the carrier at its band's edge. Tunnelling or a crossing off the line can make a real activation energy far lower, and a repulsive centre's field adds to it. Marcus's is (released − λ)²/4λ, for the mean relaxation energy λ, where the two are within twofold. A capture is inverted if it releases more than the final charge's relaxation energy. Light's energies are vertical ones, between the level and that band's edge. They're given where they lie in the gap and both charges keep the carrier on the defect, and don't show that it glows. A width is at half height, for a Gaussian. It takes one vibration along the line for all those in the cell, and so is narrower than they would give wherever soft and stiff ones both take part. A cross-section is for direct capture by many phonons alone, into one final structure, and is the coefficient over √(3kT/m), with the density-of-states mass. It leaves out capture through excited or hydrogen-like states, other vibrations, Auger capture and light, so a real one can be far larger. The carrier is taken to be in its band, though many oxides trap holes by themselves. A host's atom between the sites, with an empty site beside it, has sometimes just swung aside by about 1 Å, with its bonds whole. A small v is a vacancy.", "notes_with_values_in_HSE06_unless_they_name_another_method": ["In this host HSE06 traps a hole with no defect, about 0.35 eV from its band's edge. So a defect binds one only by as much as its level is deeper than that.", "Some of these results are doubtful; see the notes after them."], "band_gap_eV": {"HSE06": 5.62, "DD-r²SCAN": 6.33, "HISS": 6.49, "r²SCAN": 4.47}, "level_above_valence_band_eV": {"HSE06": 4.77, "DD-r²SCAN": 5.18, "HISS": 5.46, "r²SCAN": 3.99}, "distance_between_the_minima_u½Å": {"HSE06": 2.62, "DD-r²SCAN": 2.59, "HISS": 2.59, "r²SCAN": 2.58}, "longest_move_of_an_atom_Å": {"HSE06": 0.74, "DD-r²SCAN": 0.7, "HISS": 0.73, "r²SCAN": 0.68}, "part_of_each_relaxation_energy_from_ions_beyond_the_cell_eV": 0.29, "states": [{"charge": 0, "net_spin_μB": 1, "structure_in_HSE06": "One H lies on a 4-fold site of O, with 2 Zr at 2.13 to 2.24 Å, 2 Hf at 2.21 to 2.28 Å and 3 O at 2.41 to 2.55 Å.", "relaxation_energy_eV": {"HSE06": 1.09, "DD-r²SCAN": 1.08, "HISS": 1.14, "r²SCAN": 0.98}, "phonon_energy_meV": {"HSE06": 35, "DD-r²SCAN": 34, "HISS": 36, "r²SCAN": 33}, "Huang_Rhys_factor": {"HSE06": 26.0, "DD-r²SCAN": 27.0, "HISS": 28.0, "r²SCAN": 25.0}}, {"charge": -1, "net_spin_μB": 0, "structure_in_HSE06": "One H lies between the sites, with 1 Hf at 2.00 Å, 2 Zr at 2.08 to 2.15 Å and 2 O at 2.35 to 2.37 Å. A 4-fold site of O is empty, 0.86 Å from the H.", "relaxation_energy_eV": {"HSE06": 0.92, "DD-r²SCAN": 0.96, "HISS": 1.03, "r²SCAN": 0.78}, "phonon_energy_meV": {"HSE06": 34, "DD-r²SCAN": 35, "HISS": 36, "r²SCAN": 32}, "Huang_Rhys_factor": {"HSE06": 22.0, "DD-r²SCAN": 23.0, "HISS": 24.0, "r²SCAN": 19.0}}], "electron_capture": {"reaction": "v_O–H_i(0) + e⁻ → v_O–H_i(-1)", "centre": "neutral", "energy_released_eV": {"HSE06": 0.85, "DD-r²SCAN": 1.15, "HISS": 1.04, "r²SCAN": 0.48}, "barrier_rests_on_an_extended_curve_in": "DD-r²SCAN", "barrier_on_the_curves_eV": {"HSE06": 0.0, "DD-r²SCAN": 0.01, "HISS": 0.0, "r²SCAN": 0.05}, "Marcus's_barrier_eV": {"HSE06": 0.01, "DD-r²SCAN": 0.0, "HISS": 0.0, "r²SCAN": 0.05}, "emitted_light_eV": {"DD-r²SCAN": 0.19}, "absorbed_light_that_frees_the_carrier_eV": {"HSE06": 1.94, "DD-r²SCAN": 2.24, "HISS": 2.18, "r²SCAN": 1.46}, "doubts_on_the_cross_section": "A value over 2.4e-14 cm² passes what s-wave scattering allows at 300 K, so it only shows that the capture is very fast.", "direct_multiphonon_cross_section_at_300_K_cm²": {"HSE06": 9.4e-14, "DD-r²SCAN": 6.4e-14, "HISS": 9.3e-14, "r²SCAN": 2.6e-14}, "its_range_among_the_hybrids_in_decades": 0.2, "in_HSE06": {"coupling_eV_per_u½Å": 0.065, "coupling_taken_at": "v_O–H_i(-1)", "Sommerfeld_factor_at_300_K": 1.0, "coefficient_at_300_K_cm³_per_s": 8.1e-07, "cross_section_cm²": {"150 K": 1.5e-13, "450 K": 6.8e-14}, "its_activation_energy_near_300_K_eV": -0.02}}, "hole_capture": {"reaction": "v_O–H_i(-1) + h⁺ → v_O–H_i(0)", "centre": "attractive", "energy_released_eV": {"HSE06": 4.77, "DD-r²SCAN": 5.18, "HISS": 5.46, "r²SCAN": 3.99}, "barrier_on_the_curves_eV": {"HSE06": "over 2.5", "DD-r²SCAN": "over 2.5", "HISS": "over 2.5", "r²SCAN": "over 2.5"}, "Marcus's_barrier_eV": {"HSE06": "over 2.5", "DD-r²SCAN": "over 2.5", "HISS": "over 2.5", "r²SCAN": "over 2.5"}, "emitted_light_eV": {"HSE06": 3.68, "DD-r²SCAN": 4.09, "HISS": 4.31, "r²SCAN": 3.01}, "its_width_at_0_K_eV": {"HSE06": 0.51, "DD-r²SCAN": 0.51, "HISS": 0.53, "r²SCAN": 0.49}, "absorbed_light_that_frees_the_carrier_eV": {"DD-r²SCAN": 6.14, "HISS": 6.49}, "doubts_on_the_cross_section": "In HSE06 the capture releases over three times its relaxation energy, where one vibration gives far too little, and other routes usually take over. An attractive centre often captures much faster through its hydrogen-like states.", "direct_multiphonon_cross_section_at_300_K_cm²": {"HSE06": "under 1e-24", "DD-r²SCAN": "under 1e-24", "HISS": "under 1e-24", "r²SCAN": "under 1e-24"}, "in_HSE06": {"coupling_eV_per_u½Å": 0.036, "coupling_taken_at": "v_O–H_i(0)", "Sommerfeld_factor_at_300_K": 9.0}}, "agreement_between_methods": {"the_level_lies": {"in the gap's upper half": "HSE06, DD-r²SCAN, HISS and r²SCAN"}, "the_lower_barrier_on_the_curves_is": {"the electron's": "HSE06, DD-r²SCAN, HISS and r²SCAN"}, "the_electron's_capture_is": {"not inverted": "HSE06 and r²SCAN", "inverted": "DD-r²SCAN and HISS"}, "the_hole's_capture_is": {"inverted": "HSE06, DD-r²SCAN, HISS and r²SCAN"}, "range_of_λ_among_the_hybrids_as_percent_of_its_mean": 8}, "atoms_in_HSE06": {"orbital_that_takes_the_carrier": "By Löwdin's projections at x = 0.43 and one k-point, which can make like atoms differ, it has 27% on Zr1 (mostly d), 26% on Zr2 (mostly d) and 21% on Hf1 (mostly d), and 3% on the half of the atoms that is furthest from the defect.", "bonds_and_near_distances_that_change_most_Å_from_0_to_-1": ["Hf1–H1 2.282 → 3.023", "Hf2–H1 2.215 → 1.995", "Zr2–Zr1 3.490 → 3.283", "Hf1–Zr1 3.453 → 3.315", "Zr1–O7 2.154 → 2.271", "Zr2–Hf2 3.529 → 3.420", "O8–Zr2 2.053 → 2.152", "Zr2–H1 2.240 → 2.152", "O4–Hf3 2.272 → 2.190"], "shortest_distances_between_a_vacancy's_neighbours_Å": ["Zr–Hf 3.38 → 3.29 (3.43 in the perfect crystal)", "Hf–Zr 3.45 → 3.32 (3.48 in the perfect crystal)", "Zr–Zr 3.49 → 3.28 (3.54 in the perfect crystal)", "Zr–Hf 3.53 → 3.42 (3.48 in the perfect crystal)", "Hf–Hf 3.67 → 3.72 (3.53 in the perfect crystal)", "Zr–Hf 3.97 → 3.87 (3.90 in the perfect crystal)"], "columns": "atom | place at x = 0, in Å from the defect's middle | move to x = 1, in Å | moments at x = 0 and 1, in μB | Bader charges likewise", "nearest_atoms": ["H1 | 0.05 0.06 0.01 | 0.45 0.47 -0.34 | 0.04 0.00 | -0.74 -0.65", "Zr1 | -1.44 0.90 -1.27 | 0.07 -0.08 0.07 | 0.24 0.00 | 2.56 2.36", "Hf1 | -1.15 -1.45 1.24 | -0.04 -0.01 -0.04 | 0.15 0.00 | 2.66 2.33", "Zr2 | 1.15 -1.44 -1.24 | -0.07 0.08 0.07 | 0.24 0.00 | 2.56 2.39", "Hf2 | 1.60 0.99 1.28 | 0.02 0.00 -0.03 | 0.06 0.00 | 2.71 2.70", "O1 | 0.15 -0.07 2.42 | -0.01 0.01 -0.06 | 0.00 0.00 | -1.40 -1.41", "O2 | 0.63 -2.37 0.56 | -0.01 -0.02 0.03 | 0.01 0.00 | -1.39 -1.39", "O3 | 0.15 -0.05 -2.50 | -0.02 -0.03 -0.07 | 0.02 0.00 | -1.41 -1.40", "O4 | 2.56 -0.40 0.00 | 0.07 -0.06 0.03 | 0.01 0.00 | -1.40 -1.40", "O5 | -2.67 -0.43 0.02 | -0.06 -0.01 0.02 | 0.02 0.00 | -1.41 -1.40", "O6 | 0.65 2.62 0.54 | 0.05 0.10 0.09 | 0.01 0.00 | -1.39 -1.38", "O7 | -3.18 1.92 -2.01 | -0.01 -0.01 0.02 | 0.00 0.00 | -1.36 -1.37", "O8 | 2.05 -3.11 -2.02 | -0.01 0.01 0.03 | 0.01 0.00 | -1.36 -1.38", "Hf3 | 4.17 -1.42 1.25 | 0.01 0.00 0.00 | 0.00 0.00 | 2.78 2.77"]}, "curves_in_HSE06": {"columns": "x | Q in u½Å | the cell's energy in eV above its own minimum, of v_O–H_i(0) | of v_O–H_i(-1). Brackets mark a point that the curve leaves out, as one charge's electrons are changing their state there or before it, and a dash one that wasn't obtained.", "points": ["-1.09 | -2.86 | 2.683 | –", "-0.89 | -2.32 | 1.473 | –", "-0.66 | -1.72 | 0.671 | (1.655)", "-0.39 | -1.02 | 0.195 | (1.119)", "0.00 | 0.00 | 0.000 | 0.636", "0.14 | 0.37 | 0.019 | 0.494", "0.29 | 0.75 | 0.073 | 0.365", "0.43 | 1.12 | 0.158 | 0.248", "0.57 | 1.50 | 0.272 | 0.148", "0.71 | 1.87 | 0.416 | 0.069", "0.86 | 2.24 | 0.592 | 0.018", "1.00 | 2.62 | 0.802 | 0.000", "1.40 | 3.66 | 1.600 | 0.170", "1.73 | 4.54 | 2.549 | 0.629", "2.06 | 5.41 | 3.766 | 1.418", "2.40 | 6.30 | 5.301 | 2.601"]}, "host_crystal": {"primitive_cell_Å": ["0.0000 5.0511 0.0000", "-0.0077 0.0000 5.0781", "5.2654 0.0000 -0.0080"], "supercell_matrix": [[-2, 1, -1], [1, -2, -1], [-1, -2, 1]], "nearest_image_Å": 12.5, "means_over_directions_in_r²SCAN": {"optical_permittivity": 4.88, "static_permittivity": 23.6, "mean_longitudinal_optical_phonon_meV": 83}, "masses_of_one_band_and_valley_in_HSE06": {"electron": {"density_of_states": 1.8, "harmonic_mean": 1.8}, "hole": {"density_of_states": 2.5, "harmonic_mean": 1.7}}}, "notes_on_the_results": {"notes_with_values_in_HSE06_unless_they_name_another_method": ["This v_O–H_i(0) lies 0.05 eV above the lowest that was found at that charge, which lies on site 1 of O's 4 kinds (1 Hf and 2 Zr at a mean 2.11 Å in the crystal). The level between the two charges' lowest states, which needs a change of site, is at 4.83 eV from the valence band's edge.", "v_O–H_i(0) is never the lowest charge (a negative U), by at least 0.09 eV: +1 and -1 are equal at 4.92 eV from the valence band's edge, though their lowest states and its own aren't all on one kind of site.", "In HSE06, DD-r²SCAN, HISS and r²SCAN an atom moves by over 0.6 Å, so one straight vibration describes the change only roughly."]}, "run_times": ["HSE06 relaxation and search for lower electronic states in our DFT code, 3 runs (144 atoms): 35 to 37 s each on one H100.", "HSE06 in our DFT code: both charges' relaxations, the points of both curves, and the searches for lower electronic states (144 atoms): 312 s on one H100.", "HSE06 relaxation of the perfect supercell, and band edges in the primitive cell, in our DFT code (144 atoms): 24 s on one H200.", "HSE06 electron–phonon couplings with the band edges in our DFT code (144 atoms): 161 s on one H100.", "DD-r²SCAN in our DFT code: both charges' relaxations, the points of both curves, and the searches for lower electronic states (144 atoms): 363 s on one H100.", "DD-r²SCAN relaxation of the perfect supercell, and band edges in the primitive cell, in our DFT code (144 atoms): 24 s on one H200.", "HISS in our DFT code: both charges' relaxations, the points of both curves, and the searches for lower electronic states (144 atoms): 374 s on one H100.", "HISS relaxation of the perfect supercell, and band edges in the primitive cell, in our DFT code (144 atoms): 34 s on one H200.", "r²SCAN in our DFT code: both charges' relaxations, the points of both curves, and the searches for lower electronic states (144 atoms): 1,270 s on 32 vCPUs (Intel Xeon 6975P-C).", "r²SCAN relaxation of the perfect supercell, and band edges in the primitive cell, in our DFT code (144 atoms): 17 s on 32 vCPUs (AMD EPYC)."]}